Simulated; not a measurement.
{"material": "Ag(111) on Sc-ended ScB₂(0001) (aluminium diboride structure)", "family": "metal films on borides", "design": {"metal": "Ag(111)", "substrate": "ScB2(0001):Sc"}, "interface": "Ag(111) on Sc-ended ScB₂(0001) (aluminium diboride structure)", "metal_structure": "fcc", "model": "A clean film on a clean face, at 0 K. It is strained to a common cell with at least six of its atoms to a layer, and never to a smaller one or a multiple of that, even where the two lattices match, so it usually meets the face at many different sites. The work of adhesion is the work to part them, or twice the metal's surface energy if that is less. The contact angle follows from it by the Young–Dupré equation.", "method": "r²SCAN+rVV10 with PAW at 450 eV, in the DFT code. The learned potential PET-MAD searched for the face's reconstruction and the film's placing, and DFT relaxed the lowest that it found, with the ceramic's lower half held and the film's outer layers rigid. There is no dipole correction. Each material's crystal and surface energy, and an insulator's band edges, were calculated once beforehand, and aren't among this design's timed runs.", "check_against_measurements": {"summary": "The work of adhesion was compared with published wetting, mostly read at second hand (Samsonov 1973, Passerone 2006 and 2007, and others). Nearly all is of liquid drops, whose works were divided by 0.78, the median ratio of the liquids' measured tensions to the calculated surface energies. On 18 pairs, changes were 1.21 J/m² off, against 1.36 for predicting none. All 18 were calculated to wet fully, though 13 were measured at over 90°, perhaps on oxidised faces. Each value is then twice the metal's surface energy, whatever the substrate. With one disputed pair, Cu on TiB₂, the method is no better than predicting no change. The height is unchecked. Those pairs are all on TiB₂, ZrB₂ and HfB₂, so the other borides are unchecked, as are films of Sb, Bi and compounds.", "properties": {"work of adhesion": {"bar": "missed, with an error in a change of 1.21 J/m² where at most 0.45 was allowed, and 55% of signs right where 80% were needed", "least_change_taken_as_resolved": "1.3 J/m²"}}}, "known_limit": "The work to part is the strained film's, while the metal's surface energy is the unstrained one. The contact angle, the cap on the work of adhesion and any interface energy therefore mix the two, and may be biased where the strain changes the film's area by over 5%, as it does in this cell. The size of that bias wasn't calculated.", "warnings": ["This face's ending names its highest atoms, or an ionic crystal's highest cation, which needn't make up its whole outer plane."], "work_of_adhesion_J_per_m2": 2.48, "work_to_part_J_per_m2": 2.85, "work_to_part_before_sides_relax_J_per_m2": 2.9, "work_to_part_by_PET_MAD_J_per_m2": 2.55, "given_back_as_sides_relax_J_per_m2": {"film": 0.03, "ceramic": 0.02}, "contact_angle_degrees": 0, "metal_surface_energy_J_per_m2": 1.24, "ceramic_surface_energy_mean_of_both_faces_J_per_m2": 3.67, "first_layer_above_highest_ceramic_atom_angstrom": 2.56, "first_layer_to_nearest_ceramic_atom": {"Ag–B": {"least_angstrom": 4.2, "mean_angstrom": 4.31, "film_atoms": 9, "film_atoms_near_the_least": 9, "near_means_within_angstrom": 0.35}, "Ag–Sc": {"least_angstrom": 2.76, "mean_angstrom": 2.84, "film_atoms": 9, "film_atoms_near_the_least": 9, "near_means_within_angstrom": 0.35}}, "in_the_top_angstrom_of_a_cell_of_the_bare_face": "1 Sc", "area_angstrom2": 59.7, "film_principal_strains": [-0.0392, -0.0392], "angle_as_laid_between_film_shortest_in_plane_bond_and_face_shortest_repeat_degrees": 19.1, "k_mesh": [4, 4, 1], "crystals": ["ScB₂ is indexed in P6/mmm, with a = 3.139 Å, c = 3.518 Å, as DFT relaxed it. It started from the Crystallography Open Database's entry 1510831, which PET-MAD relaxed first."], "structure_relaxed_by_PET_MAD": {"cell_angstrom": [[-7.849, 2.719, 0.0], [1.57, -8.156, 0.0], [0.0, 0.0, 29.585]], "elements": ["B", "B", "B", "B", "B", "B", "B", "B", "B", "B", "B", "B", "B", "B", "Sc", "Sc", "Sc", "Sc", "Sc", "Sc", "Sc", "B", "B", "B", "B", "B", "B", "B", "B", "B", "B", "B", "B", "B", "B", "Sc", "Sc", "Sc", "Sc", "Sc", "Sc", "Sc", "B", "B", "B", "B", "B", "B", "B", "B", "B", "B", "B", "B", "B", "B", "Sc", "Sc", "Sc", "Sc", "Sc", "Sc", "Sc", "Ag", "Ag", "Ag", "Ag", "Ag", "Ag", "Ag", "Ag", "Ag", "Ag", "Ag", "Ag", "Ag", "Ag", "Ag", "Ag", "Ag", "Ag", "Ag", "Ag", "Ag", "Ag", "Ag", "Ag", "Ag", "Ag", "Ag", "Ag", "Ag", "Ag", "Ag", "Ag", "Ag", "Ag", "Ag", "Ag"], "positions_angstrom": [[-3.143, -3.626, 5.5], [-4.713, -0.907, 5.5], [-6.283, 1.812, 5.5], [-0.004, -3.626, 5.5], [-1.574, -0.907, 5.5], [-1.574, -6.345, 5.5], [-6.283, -3.626, 5.5], [-1.57, -4.535, 5.5], [-3.14, -1.816, 5.5], [-4.71, 0.903, 5.5], [-6.279, -1.816, 5.5], [-0.0, -1.816, 5.5], [-0.0, -7.254, 5.5], [-4.71, -4.535, 5.5], [-3.141, -5.439, 7.097], [-4.711, -2.72, 7.097], [-6.28, -0.002, 7.097], [-0.002, -5.439, 7.097], [-1.571, -2.72, 7.097], [-3.141, -0.002, 7.097], [-0.002, -0.002, 7.097], [-3.139, -3.625, 8.917], [-4.709, -0.906, 8.917], [-6.279, 1.812, 8.917], [-0.0, -3.625, 8.917], [-1.57, -0.906, 8.917], [-1.57, -6.344, 8.917], [-6.279, -3.625, 8.917], [-1.57, -4.531, 8.917], [-3.139, -1.812, 8.917], [-4.709, 0.906, 8.917], [-6.279, -1.812, 8.917], [-0.0, -1.812, 8.917], [-0.0, -7.25, 8.917], [-4.709, -4.531, 8.917], [-3.138, -5.435, 10.673], [-4.71, -2.716, 10.67], [-6.281, 0.005, 10.67], [-0.0, -5.432, 10.675], [-1.572, -2.716, 10.675], [-3.139, 0.004, 10.669], [-0.001, 0.004, 10.669], [-3.143, -3.631, 12.473], [-4.71, -0.904, 12.457], [-6.281, 1.814, 12.461], [-0.005, -3.618, 12.476], [-1.573, -0.904, 12.463], [-1.563, -6.342, 12.473], [-6.278, -3.62, 12.462], [-1.568, -4.532, 12.48], [-3.144, -1.814, 12.462], [-4.705, 0.905, 12.462], [-6.278, -1.804, 12.466], [-0.005, -1.809, 12.467], [0.003, -7.245, 12.464], [-4.708, -4.533, 12.462], [-3.144, -5.461, 14.167], [-4.715, -2.715, 14.156], [-6.271, 0.022, 14.159], [0.03, -5.427, 14.175], [-1.592, -2.701, 14.171], [-3.134, -0.007, 14.155], [1.571, -8.145, 14.154], [-6.888, -11.058, 16.897], [-7.848, -5.591, 16.681], [-12.065, -9.232, 16.679], [-7.244, -8.321, 16.899], [-13.065, -3.774, 16.679], [-9.433, -10.015, 16.834], [-12.555, -6.586, 16.745], [-10.528, -4.653, 16.696], [-9.894, -7.351, 16.697], [-8.4, -11.329, 19.3], [-9.428, -5.879, 19.218], [-5.759, -12.239, 19.254], [-8.901, -8.592, 19.294], [-6.804, -6.781, 19.263], [-11.003, -10.42, 19.238], [-6.275, -9.523, 19.314], [-12.048, -4.988, 19.223], [-11.509, -7.708, 19.23], [-11.52, -3.474, 21.732], [-10.997, -6.193, 21.732], [-8.904, -4.38, 21.732], [-10.473, -8.912, 21.732], [-8.38, -7.099, 21.732], [-6.288, -5.286, 21.732], [-7.857, -9.818, 21.732], [-5.764, -8.005, 21.732], [-5.241, -10.724, 21.732], [-6.811, -11.026, 24.085], [-7.857, -5.588, 24.085], [-12.043, -9.214, 24.085], [-7.334, -8.307, 24.085], [-13.09, -3.776, 24.085], [-9.427, -10.12, 24.085], [-12.566, -6.495, 24.085], [-10.473, -4.682, 24.085], [-9.95, -7.401, 24.085]]}, "structure_relaxed_by_DFT": {"cell_angstrom": [[-7.849, 2.719, 0.0], [1.57, -8.156, 0.0], [0.0, 0.0, 29.585]], "elements": ["B", "B", "B", "B", "B", "B", "B", "B", "B", "B", "B", "B", "B", "B", "Sc", "Sc", "Sc", "Sc", "Sc", "Sc", "Sc", "B", "B", "B", "B", "B", "B", "B", "B", "B", "B", "B", "B", "B", "B", "Sc", "Sc", "Sc", "Sc", "Sc", "Sc", "Sc", "B", "B", "B", "B", "B", "B", "B", "B", "B", "B", "B", "B", "B", "B", "Sc", "Sc", "Sc", "Sc", "Sc", "Sc", "Sc", "Ag", "Ag", "Ag", "Ag", "Ag", "Ag", "Ag", "Ag", "Ag", "Ag", "Ag", "Ag", "Ag", "Ag", "Ag", "Ag", "Ag", "Ag", "Ag", "Ag", "Ag", "Ag", "Ag", "Ag", "Ag", "Ag", "Ag", "Ag", "Ag", "Ag", "Ag", "Ag", "Ag", "Ag", "Ag", "Ag"], "positions_angstrom": [[-3.143, -3.626, 5.5], [-4.713, -0.907, 5.5], [-6.283, 1.812, 5.5], [-0.004, -3.626, 5.5], [-1.574, -0.907, 5.5], [-1.574, -6.345, 5.5], [-6.283, -3.626, 5.5], [-1.57, -4.535, 5.5], [-3.14, -1.816, 5.5], [-4.71, 0.903, 5.5], [-6.279, -1.816, 5.5], [-0.0, -1.816, 5.5], [-0.0, -7.254, 5.5], [-4.71, -4.535, 5.5], [-3.141, -5.439, 7.097], [-4.711, -2.72, 7.097], [-6.28, -0.002, 7.097], [-0.002, -5.439, 7.097], [-1.571, -2.72, 7.097], [-3.141, -0.002, 7.097], [-0.002, -0.002, 7.097], [-3.139, -3.625, 8.917], [-4.709, -0.906, 8.917], [-6.279, 1.812, 8.917], [0.0, -3.625, 8.917], [-1.57, -0.906, 8.917], [-1.57, -6.344, 8.917], [-6.279, -3.625, 8.917], [-1.57, -4.531, 8.917], [-3.139, -1.812, 8.917], [-4.709, 0.906, 8.917], [-6.279, -1.812, 8.917], [0.0, -1.812, 8.917], [0.0, -7.25, 8.917], [-4.709, -4.531, 8.917], [-3.139, -5.439, 10.653], [-4.709, -2.72, 10.652], [-6.28, -0.001, 10.653], [-0.001, -5.438, 10.653], [-1.57, -2.721, 10.653], [-3.14, -0.001, 10.653], [-0.0, -0.001, 10.652], [-3.14, -3.631, 12.454], [-4.71, -0.908, 12.451], [-6.28, 1.811, 12.445], [-0.003, -3.625, 12.459], [-1.57, -0.908, 12.446], [-1.567, -6.344, 12.455], [-6.279, -3.626, 12.445], [-1.57, -4.534, 12.462], [-3.142, -1.816, 12.446], [-4.707, 0.904, 12.446], [-6.28, -1.811, 12.449], [-0.004, -1.815, 12.451], [-0.001, -7.25, 12.449], [-4.708, -4.534, 12.45], [-3.148, -5.464, 14.127], [-4.716, -2.722, 14.12], [-6.275, 0.013, 14.121], [0.024, -5.439, 14.128], [-1.592, -2.708, 14.128], [-3.136, -0.012, 14.12], [1.568, -8.154, 14.119], [-6.867, -11.064, 16.813], [-7.841, -5.607, 16.624], [-12.061, -9.238, 16.613], [-7.247, -8.33, 16.809], [-13.057, -3.782, 16.611], [-9.424, -10.039, 16.76], [-12.547, -6.581, 16.67], [-10.512, -4.662, 16.626], [-9.893, -7.371, 16.627], [-8.397, -11.324, 19.199], [-9.43, -5.878, 19.126], [-5.761, -12.238, 19.168], [-8.901, -8.59, 19.196], [-6.806, -6.781, 19.166], [-11.003, -10.418, 19.146], [-6.274, -9.518, 19.213], [-12.046, -4.984, 19.129], [-11.51, -7.707, 19.135], [-11.523, -3.47, 21.594], [-11.0, -6.189, 21.594], [-8.907, -4.376, 21.594], [-10.477, -8.908, 21.594], [-8.384, -7.095, 21.594], [-6.291, -5.282, 21.594], [-7.861, -9.814, 21.594], [-5.768, -8.001, 21.594], [-5.244, -10.72, 21.594], [-6.814, -11.022, 23.947], [-7.861, -5.584, 23.947], [-12.046, -9.21, 23.947], [-7.337, -8.303, 23.947], [-13.093, -3.772, 23.947], [-9.43, -10.116, 23.947], [-12.57, -6.491, 23.947], [-10.477, -4.678, 23.947], [-9.954, -7.397, 23.947]]}, "work_of_adhesion_is_capped": "The calculated work to part is larger than the metal's own work of cohesion, so the work of adhesion is the latter. The work to part is the interface's, and a margin of under about 0.1 J/m² doesn't settle which would break first.", "run_times": ["search of a film's placings with PET-MAD (99 atoms): 38 s on 16 vCPUs (AMD EPYC).", "r²SCAN+rVV10 relaxation of a slab, 5 runs (36 to 99 atoms): 60 to 233 s each on 16 vCPUs (AMD EPYC)."]}